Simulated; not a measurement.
{"formula": "Rb2SrAs2O7", "space_group": "C2/c", "property": "spin–orbit splittings at the band edges", "method": {"name": "r²SCAN with spin–orbit coupling", "program": "dft", "known_error": "In our tests on 11 semiconductors with no atom heavier than tellurium, r²SCAN's split-off energies were typically 5% under the measured ones (in Carrier and Wei, arXiv:cond-mat/0403409), while its gaps are usually too narrow, and its spin splittings have had only one test against measurement (Sakano et al., arXiv:1205.3005)."}, "notes": ["The bands, and so the gap, were made self-consistent with spin–orbit coupling, with no atom moved.", "The crystal has an inversion, which with time reversal keeps every level twofold, so no band's spins are split.", "The remaining notes are on the crystal's structure and ground state.", "The gap in r²SCAN is typically 20 to 30% too narrow, by our tests."], "values": {"r²SCAN_gap_without_the_coupling_eV": 4.43, "r²SCAN_gap_with_the_coupling_eV": 4.43, "valence_top_at": "Γ", "conduction_bottom_at": "Γ", "valence_spin_splitting_meV": 0, "valence_spin_splitting_coefficient_α_eV_Å": 0, "conduction_spin_splitting_meV": 0, "conduction_spin_splitting_coefficient_α_eV_Å": 0}, "structure": {"cell": {"a": 10.647, "b": 6.016, "c": 13.785, "beta": 107.01}, "sites": [["Rb", "8f", 0.1502, 0.2115, 0.6707], ["Sr", "4c", 0.25, 0.25, 0], ["As", "8f", 0.0275, 0.2803, 0.3688], ["O", "4e", 0, 0.1387, 0.25], ["O", "8f", 0.1065, 0.4832, 0.8615], ["O", "8f", 0.1142, 0.0913, 0.4485], ["O", "8f", 0.1244, 0.3221, 0.1227]], "relaxed_in": "r²SCAN", "starting_structure": "a guess, made by putting other elements into another crystal's structure, and relaxing or resizing it with learned potentials"}, "ground_state": {"method": "r²SCAN", "program": "dft", "energy_above_hull_meV_per_atom": 0, "magnetic_order": "none"}, "notes_on_the_results": {"notes": ["Without the coupling, neither edge is a threefold level that lies clear of the other bands, so no split-off energy is given."]}, "run_times": {"this_property": ["r²SCAN+SOC single point with band energies (24 atoms, 30 k-points, with a search for the band edges over many further k-points): 29 s on 16 vCPUs (AMD EPYC)."]}}